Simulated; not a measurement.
{"formula": "Ca4MgSi2N6", "space_group": "Fddd", "property": "Seebeck coefficient against doping and temperature", "of": {"carriers": "electrons"}, "method": {"name": "Boltzmann equation at a constant relaxation time, on r²SCAN's bands with spin–orbit coupling", "program": "The DFT code and BoltzTraP2 26.3.1", "known_error": "In our only tests with gaps over 1 eV in r²SCAN, on three oxides and TiCoSb, whose gaps reach 2.2 eV, it fell short of all 14 measured coefficients, typically by a third. Our checks add no k-points between the lines that a note describes, so a value can occasionally be off by several times what they show, above all where many bands cross near an edge, as in a supercell."}, "notes": ["Each mass is that of one parabolic band with as many electrons and the same conductivity or Seebeck coefficient.", "The values without an axis are for grains of all orientations side by side.", "While one sign of carrier conducts, the coefficient depends on how the relaxation time changes with energy, and not on its length. The second set of values has scattering in proportion to the density of states, which in doped crystals missed measurements by more, nearly always falling short, and sometimes had the wrong sign.", "The highest power factor is sought among the dopings of 10¹⁷ to 10²¹ per cm³ that give the coefficient the carriers' own sign, and leave the Fermi level within 0.5 eV of the gap.", "Doping only moves the Fermi level in the static crystal's bands, which is crude at 10²¹ per cm³. Phonon drag and polarons are left out, and whether the crystal can be so doped or so heated isn't calculated.", "The remaining notes are on the crystal's structure and ground state.", "The gap in r²SCAN is typically 20 to 30% too narrow, by our tests."], "structure": {"origin_choice": 2, "cell": {"a": 7.559, "b": 9.624, "c": 19.273}, "sites": [["Ca", "16g", 0.125, 0.125, 0.2876], ["Ca", "16g", 0.125, 0.125, 0.4729], ["Mg", "8a", 0.125, 0.125, 0.125], ["Si", "16e", 0.4682, 0.125, 0.125], ["N", "16f", 0.125, 0.4852, 0.125], ["N", "32h", 0.0884, 0.371, 0.4481]], "relaxed_in": "r²SCAN", "starting_structure": "a guess, made by putting other elements into another crystal's structure, and relaxing or resizing it with learned potentials"}, "values": {"net_doping_per_cm3": [1e+18, 1e+19, 1e+20, 1e+21], "seebeck_coefficient_microvolt_per_K": {"300 K": [-459, -280, -156, -59], "600 K": [-626, -430, -249, -102], "900 K": [-699, -502, -308, -136]}, "seebeck_coefficient_with_scattering_by_density_of_states_microvolt_per_K": {"300 K": [-339, -150, -25, 10], "600 K": [-478, -282, -113, -15], "900 K": [-567, -369, -182, -42]}, "seebeck_coefficient_by_axis_microvolt_per_K": {"a": {"300 K": [-439, -258, -143, -68], "600 K": [-617, -422, -246, -109], "900 K": [-699, -501, -309, -140]}, "b": {"300 K": [-417, -233, null, -67], "600 K": [-594, -399, -230, -120], "900 K": [-695, -498, -309, -156]}, "c": {"300 K": [-508, -328, -178, -52], "600 K": [-644, -447, -257, -93], "900 K": [-701, -503, -308, -128]}}, "conductivity_over_relaxation_time_1e18_per_ohm_m_s": {"300 K": [0.057, 0.54, 4.4, 33], "600 K": [0.04, 0.4, 3.7, 28], "900 K": [0.03, 0.3, 2.9, 23]}, "conductivity_over_relaxation_time_by_axis_1e18_per_ohm_m_s": {"a": {"300 K": [0.059, 0.55, 3.9, 29], "600 K": [0.037, 0.36, 3.3, 25], "900 K": [0.027, 0.27, 2.6, 20]}, "b": {"300 K": [0.046, 0.42, null, 14], "600 K": [0.023, 0.22, 1.9, 13], "900 K": [0.016, 0.16, 1.5, 12]}, "c": {"300 K": [0.065, 0.66, 6.8, 56], "600 K": [0.061, 0.61, 6.0, 46], "900 K": [0.048, 0.48, 4.7, 36]}}, "fermi_level_above_the_conduction_band_bottom_eV": {"300 K": [-0.06, 0.01, 0.09, 0.24], "600 K": [-0.21, -0.09, 0.04, 0.22], "900 K": [-0.41, -0.23, -0.04, 0.18]}, "conductivity_mass_in_electron_masses": {"300 K": [0.5, 0.52, 0.64, 0.86], "600 K": [0.7, 0.71, 0.76, 1.0], "900 K": [0.93, 0.93, 0.97, 1.2]}, "seebeck_mass_in_electron_masses": {"300 K": [0.77, 0.87, 1.4, 2.0], "600 K": [1.4, 1.4, 1.6, 1.8], "900 K": [1.6, 1.6, 1.7, 1.8]}, "highest_power_factor_over_relaxation_time_1e10_W_per_m_K2_s": {"300 K": 12, "600 K": 32, "900 K": 44}, "doping_at_that_power_factor_per_cm3": {"300 K": 2e+20, "600 K": 5e+20, "900 K": 6e+20}, "seebeck_coefficient_at_that_power_factor_microvolt_per_K": {"300 K": -116, "600 K": -141, "900 K": -168}, "gap_of_these_bands_eV": 3.05}, "ground_state": {"method": "r²SCAN", "program": "dft", "energy_above_hull_meV_per_atom": 0, "magnetic_order": "none"}, "notes_on_the_results": {"notes": ["The bands have a gap of 3.05 eV, against a gap of 3.05 eV without spin–orbit coupling.", "Within 0.3 eV of their bottom, the conduction bands have minima at Γ (one valley) and at a point near k = (0.21, 0.74, 0.99) (2 valleys, 0.24 eV higher). Here k is in the reciprocal axes of the conventional cell. Valleys with a barrier of under 15 meV between them count as one. Where two bands cross, the interpolation can make the crossing look like a valley.", "The sums count the calculated bands' states within 1.2 eV of the band edges, with BoltzTraP2's limit on the Fermi function's argument (fd._FD_XMAX) set to 60. For the second set, our script finds the mean squared velocity at each energy in bins of 0.005 meV, on up to eight randomly shifted k-meshes.", "BoltzTraP2 interpolated the bands from 770 k-points that symmetry leaves distinct, and misses further points near the edges by about 2 meV. The crystal's lattice planes lie up to 9.6 Å apart, so each k-point near a band edge was put on a line of 16 across the zone, at right angles to those planes. As a check, the sums were repeated with lines of half as many, and with a Fourier series that is smoother from one line to the next, each time with other random shifts. That changes the given tables of Seebeck coefficients and conductivities by 4% or less, with a coefficient's size taken as at least 86 μV/K and at most 500. Any that it changes by over 5%, or doesn't give, is null, as is an axis's coefficient wherever its conductivity is. So is any mass or power factor that rests on one, or itself changes by over 10%, or whose best doping isn't settled."]}, "run_times": {"this_property": ["r²SCAN+SOC single point with band energies, 3 runs (26 atoms, 32 k-points): from 24 s (bands at 27 k-points) to 3.3 min (bands at 135 k-points) on 16 vCPUs, summing to 5.0 min.", "r²SCAN+SOC single point with band energies, 3 runs (26 atoms, 32 k-points): from 5.5 min (bands at 205 k-points) to 8.9 min (bands at 206 k-points) on 16 vCPUs (Intel Xeon), summing to 22 min.", "BoltzTraP2, band interpolation and Boltzmann transport, 3 runs (26 atoms, 17 bands): from 31 s (770 irreducible k-points) to 35 s (412 irreducible k-points) on 4 vCPUs (AMD EPYC), summing to 1.7 min.", "BoltzTraP2, band interpolation and search for valleys (26 atoms, 17 bands, 160 irreducible k-points): 3 s on 4 vCPUs (AMD EPYC).", "Together these used 7.4 vCPU-hours."]}}